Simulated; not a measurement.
{"formula": "NbPd12In3", "space_group": "P4/mmm", "property": "orbital make-up of the electronic states", "method": {"name": "r²SCAN, with Löwdin's projections of the states", "program": "our DFT code", "known_error": "In our tests on 61 crystals, our DFT code and VASP agreed within 0.05 eV on a centre and 1 point on a share nine times in ten, but another choice of orbitals often changes a share by 10 to 60% of itself, and typically moves a centre by 0.1 eV, or by 0.3 for an early metal's d and 0.7 for a metal's p."}, "notes": ["Our DFT code projects the states on free atoms' orbitals, made orthogonal by Löwdin's method, and our own script averages over energy, so counts and shares are approximate.", "A shell's centre is the mean energy of the middle 80% of its filled states, over all its element's atoms, and its marks are the means around their 10% and 90% points. Its count includes its share of the bonds, so a formally empty shell has one too.", "Energies are from the Fermi level, and states are counted down to −12 eV, or −17 for Nb 4d, In 5s and In 5p. A shell may have gaps between its marks, so its centre is a mean and needn't be a level. Weight in a distant band can pull a mark far out, and the centre too.", "Densities of states are of both spins, and are converged to about 5%, except beside narrow peaks and in dips. Those at the Fermi level are averaged over about 0.1 eV, so beside a steep edge they take in its tail.", "The rest of the states lies in shells that aren't named, such as most elements' outer s, or in no orbital, as between the atoms. Most metals' empty p shells aren't projected on, so their neighbours' counts and shares take in part of that weight.", "These states are calculated without spin–orbit coupling, which would split In 5p."], "values": {"filled_shells": {"Nb 4d": {"electrons_per_atom": 3.9, "centre_eV": -3.27, "lower_mark_eV": -5.3, "upper_mark_eV": -0.7}, "Pd 4d": {"electrons_per_atom": 9.3, "centre_eV": -2.72, "lower_mark_eV": -4.7, "upper_mark_eV": -0.9}, "In 5s": {"electrons_per_atom": 1.1, "centre_eV": -5.87, "lower_mark_eV": -7.8, "upper_mark_eV": -0.7}, "In 5p": {"electrons_per_atom": 1.9, "centre_eV": -3.64, "lower_mark_eV": -5.7, "upper_mark_eV": -1.1}}, "states_at_the_fermi_level_per_eV_per_atom": 0.35, "mean_states_per_eV_per_atom_in_ranges_from_the_fermi_level": {"−1.5 to 0 eV": 1.12, "−0.3 to 0 eV": 0.63, "0 to 0.3 eV": 0.27, "0 to 1.5 eV": 0.43}, "shares_at_the_fermi_level_percent": {"Pd 4d": 64, "In 5p": 8, "Nb 4d": 6, "In 5s": 6, "the rest": 16}, "states_at_the_fermi_level_per_eV_per_atom_of_its_element": {"Nb 4d": 0.35, "Pd 4d": 0.3, "In 5s": 0.11, "In 5p": 0.15}}, "structure": {"cell": {"a": 3.97, "c": 16.04}, "sites": [["Nb", "1a", 0, 0, 0], ["Pd", "1c", 0.5, 0.5, 0], ["Pd", "1d", 0.5, 0.5, 0.5], ["Pd", "2h", 0.5, 0.5, 0.2451], ["Pd", "4i", 0, 0.5, 0.118], ["Pd", "4i", 0, 0.5, 0.3735], ["In", "1b", 0, 0, 0.5], ["In", "2g", 0, 0, 0.2507]], "relaxed_in": "r²SCAN", "starting_structure": "a calculated one from the Alexandria database"}, "ground_state": {"method": "r²SCAN", "program": "our DFT code", "energy_above_hull_meV_per_atom": 7, "magnetic_order": "none"}, "notes_on_the_results": {"notes": ["Within 1.5 eV of the Fermi level the density of states, per eV and atom and averaged over about 0.1 eV, is highest (1.88) at the lower end of that range. Within 1.5 eV of the Fermi level it is lowest (0.17) at +0.40 eV."]}, "run_times": {"this_property": ["Our DFT code, r²SCAN single point with density of states (16 atoms, 243 k-points, 1,156-point k-mesh for the density of states): 53 s on 16 vCPUs (Intel Xeon)."]}}